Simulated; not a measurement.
{"formula": "BaTiF5", "space_group": "C2/c", "property": "band gap and magnetic moments under pressure", "method": {"name": "r²SCAN+U (U = 1.4 eV on Ti), from cells of slightly less and more volume with the shape and atoms relaxed, at 0 K", "program": "dft", "known_error": "In our tests of r²SCAN on nine mostly stiff crystals without moments, the gap's dE/d ln V was on average 1.0 eV from the measured one and its dE/dP 7 meV per GPa, though a soft crystal's error per GPa can be many times that, and those tests say nothing of a magnet's slopes."}, "notes": ["The remaining notes are on the crystal's structure and ground state.", "In our tests on five chlorides and bromides, the gap in r²SCAN with a U was up to 1.5 eV too narrow. We have tested no fluoride, whose gap may be several eV too narrow.", "r²SCAN+U can choose the wrong magnetic order, or give one to a crystal that really has none.", "A U can give moments to a compound with one d electron that really has none, as it does the metal SrVO₃, and VO₂, whose ions really pair."], "caution": "Some of these results are doubtful; see the notes after them.", "structure": {"cell": {"a": 9.796, "b": 7.132, "c": 8.162, "beta": 114.16}, "sites": [["Ba", "4e", 0, 0.4523, 0.25], ["Ti", "4a", 0, 0, 0], ["F", "4e", 0, 0.0615, 0.25], ["F", "8f", 0.0108, 0.2799, 0.9718], ["F", "8f", 0.2113, 0.017, 0.6058]], "relaxed_in": "r²SCAN+U (U = 1.4 eV on Ti)", "starting_structure": "a calculated one from the Alexandria database"}, "values": {"gap_slope_with_pressure_meV_per_GPa": null, "gap_slope_with_log_volume_eV": null, "least_direct_gap_slope_with_log_volume_eV": null, "log_moment_slope_with_log_volume": null, "hydrostatic_bulk_modulus_GPa": null}, "ground_state": {"method": "r²SCAN+U", "program": "dft", "energy_above_hull_meV_per_atom": 37, "band_gap_eV": 2.32, "magnetic_order": "antiferromagnetic"}, "notes_on_the_results": {"notes": ["Under pressure the structure rearranges, with atoms moving by up to 0.16 Å, so the numbers that follow may be far off, and don't count as results. With 2% less and more volume (steps of 0.02 in ln V), and the shape and atoms relaxed, in the same magnetic order, the pressure changes by +0.73 and −1.13 GPa, which is a bulk modulus of 46.6 GPa. Each 1% of volume changes a by 0.30%, b by 0.44% and c by 0.27%, and the angles too. The r²SCAN+U gap changes by −9 meV when squeezed and by +18 meV when stretched. Those make no single slope. The squeezed side alone gives a dE/d ln V of 0.45 eV and the stretched side 0.90, and neither counts as a result. The least direct gap changes by −7 meV when squeezed and by +16 meV when stretched. Those make no single slope. The squeezed side alone gives a dE/d ln V of 0.34 eV and the stretched side 0.79, and neither counts as a result. The integral of the spin density's size, which is 0.15 μB per atom, changes by −0.05% when squeezed and by +0.15% when stretched, so d ln m/d ln V is 0.05.", "The remaining notes are on the crystal's structure and ground state.", "The crystal lies 37 meV per atom above another structure of this formula, one from our own calculations in space group P2_12_12_1."]}, "run_times": {"this_property": ["r²SCAN+U relaxation in a fixed cell, 9 runs (14 atoms, 144 k-points, spin-polarised): from 44 s (4 steps) to 92 s (7 steps) on 16 vCPUs (AMD EPYC), summing to 9.2 min.", "r²SCAN+U single point with band energies, 3 runs (14 atoms, 144 k-points, bands at 95 k-points, spin-polarised): 26 to 34 s each on 16 vCPUs (AMD EPYC), summing to 90 s.", "Together these used 2.8 vCPU-hours."]}}